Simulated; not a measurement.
{"material": "rutile TiO₂ with 2 La for Ti and 1 O vacancy in 16 formula units, in the lowest arrangement found, stress-free", "wanted": "its permittivity, soft modes and gap, as a capacitor's dielectric", "series": ["rutile TiO₂ with 2 M for Ti and 1 O vacancy in 16 formula units, in the lowest arrangement found, stress-free: M changes", "rutile TiO₂ with n times 2 La for Ti and 1 O vacancy, in the lowest arrangement found, stress-free: the share changes", "rutile TiO₂ with 2 La for Ti in 16 formula units, made neutral, in the lowest arrangement found, stress-free: what makes it neutral changes"], "method": "Plane-wave PAW DFT in VASP 6.6.1 (a patched build, r10 and r13), at 0 K and without spin, in a neutral periodic cell, Ti₁₄La₂O₃₁. It has a cutoff of 600 eV, mostly the GW potentials, a correction for Pulay stress, and 8 k-points, moved a quarter of a step off Γ. The learned potential PET-MAD relaxed all 44 distinct arrangements of the added and missing atoms. It then searched for distortions from 218 shaken starts, and PBEsol relaxed its lowest 6 minima and went on from the lowest. The arrangements had two searches, of which the second and longer favoured symmetric ones, and replaced the first only if PBEsol put it 3 meV per formula unit lower. As the cell repeats, its added La atoms form endless rows of sites under 4.7 Å apart, with the arrangement that is lowest in PBEsol. Each functional relaxed the atoms and the lattice itself, and went on downhill wherever a vibration at Γ was unstable, alone or with a strain, whose stiffness was taken from the learned potential. So only distortions with this cell's period were tried. PBEsol then relaxed the cell again from each minimum of a later search that had been lower, though by under 3 meV per formula unit. Its lowest may have another arrangement of the atoms, and the other functionals went on from that one. PBEsol had put 3 other forms of the rutile cell, with up to 2.8% less volume, within 19 meV per formula unit of its own, so r²SCAN+rVV10 and the LDA then relaxed them too. Since the functionals then had different forms of the rutile cell, PBEsol relaxed another functional's form too. That gave no minimum of this phase over 0.5 meV per formula unit below the one that each functional already had, which may be such a form itself. Each functional's values are for the lowest minimum of this phase that it reached, to within 0.5 meV per formula unit, and any force constants that it takes from PBEsol are for PBEsol's own relaxation of that form or of its start. Force constants are by central differences: along all 138 directions in PBEsol, and along the soft and polar ones (23 in r²SCAN+rVV10 and 27 in the LDA) in the others, with PBEsol's between the rest. Optical permittivities and Born charges are by perturbation theory, which VASP doesn't have for meta-GGAs. So each permittivity that is labelled r²SCAN+rVV10 has that functional's structure and forces, but PBEsol's optical part and Born charges on that structure. For fields of 1 MV/cm, the atoms are relaxed at fixed strain under the field's forces on their zero-field Born charges, with the symmetry that the field leaves. Gaps are on a finer mesh through Γ. A hybrid's is for the r²SCAN+rVV10 structure, as PBEsol's gap there plus the hybrid's change from it on a coarse mesh. The dielectric-dependent hybrid is PBE0 with its share of exact exchange set to 1 over PBEsol's mean optical permittivity there.", "definitions": "Permittivities are relative and at fixed strain, for one domain with classical ions at 0 K, and have no part from moving walls, hopping defects or carriers. a, b and c are the conventional axes of the ideal rutile structure, as this cell deforms them. Where it shears them, values along a, b and c are along the three perpendicular directions that lie nearest to them. A mean is a third of the trace. A numerical range is for every force constant being 0.1 eV/Å² stiffer or softer, and a permittivity is given as over a value where a direction that carries a dipole is too flat to resolve. The permittivity between two fields is the change in electric displacement over the change in field, each applied to the relaxed cell. An axis's soft mode is the lowest transverse vibration that gives at least a tenth of the ions' permittivity along it, or else the one that gives most. Where several give about a tenth, a slight change in the forces can change which that is. A negative frequency is an imaginary one. A polar distortion is one that allows a polarisation which the ions on their ideal sites wouldn't, and may be only a dopant's off-centring. Shifts are from the nearest ideal sites, less the anions' mean shift. Their polarisation has no part from the electrons, and includes that of the atoms that move around a dopant or vacancy, which isn't ferroelectricity. Space groups hold within 0.012 Å, and coordinations are Hoppe's effective ones. A cell's framework is the bonds of the cations on Ti's sites, up to 1.3 times each one's mean length. The cell counts as its phase while it keeps most of the ideal framework's bonds, gains few others, and keeps roughly its shape, so it may be tilted, distorted, or rebuilt around a dopant.", "known_errors": ["Against measurements, where the first method is judged by marks that were set beforehand. In these checks alone, a cell with any polar distortion counts as having a 1/ε of 0, since none of the measured crystals is ferroelectric.", "1/ε of rutile, anatase, SnO₂ and GeO₂ at room temperature, in r²SCAN+rVV10, PBEsol and the LDA: 7 values are off by a mean 27%, 31% and 21%, or with signs −23%, −31% and −19% (mark 20%). That misses.", "1/ε of rutile, titanates and BaZrO₃ under 50 K, in r²SCAN+rVV10, PBEsol and the LDA: 6 values are off by a mean 32%, 49% and 31%, or with signs −27%, −49% and −2.7% (mark 20%). That misses.", "1/ε between undoped oxides or their axes, in r²SCAN+rVV10, PBEsol and the LDA: 20 changes are off by 23%, 24% and 26% of their mean size (mark 50%); the sign is right in 20, 20 and 20 of 20 (mark 80%). That passes. Scored again afterwards, with each polar cell's own permittivity: 20 changes are off by 24%, 26% and 26% of their mean size; the sign is right in 20, 19 and 20 of 20.", "1/ε with doping or alloying, in rutile, perovskites and MgO, where Al in rutile has only a sign, in r²SCAN+rVV10, PBEsol and the LDA: 7 changes are off by 132%, 122% and 136% of their mean size (mark 50%); the sign is right in 8, 5 and 7 of 10 (mark 80%). That misses. Scored again afterwards, with each polar cell's own permittivity: 7 changes are off by 62%, 72% and 63% of their mean size; the sign is right in 8, 6 and 7 of 10.", "SrTiO₃'s permittivity between ±1 MV/cm at room temperature, from a fit that is probably extrapolated, and which of two directions in rutile a field lowers more, in r²SCAN+rVV10, PBEsol and the LDA: 1 value is off by 39%, 54% and 17%, or with signs 39%, 54% and 17% (mark 30%); the sign is right in 1, 1 and 1 of 1 (mark 100%). That misses.", "Undoped oxides' soft modes at room temperature, in r²SCAN+rVV10, PBEsol and the LDA: 11 values are off by a mean 17%, 27% and 15%, or with signs −14%, −27% and −9% (mark 15%). That misses.", "Undoped oxides' lattice constants at room temperature, in r²SCAN+rVV10, PBEsol and the LDA: 12 values are off by a mean 0.2%, 0.3% and 1.2%, or with signs −0.2%, −0.3% and −1.2% (mark 0.5%). That passes.", "Undoped oxides' optical permittivity, which for the first method is PBEsol's on its structure, in r²SCAN+rVV10, PBEsol and the LDA: 7 values are off by a mean 15%, 16% and 15%, or with signs 15%, 16% and 15% (mark 10%). That misses.", "Undoped oxides' gaps, mostly optical ones, in HSE06, the dielectric-dependent hybrid, r²SCAN+rVV10, PBEsol and the LDA: 18 values are off by a mean 8%, 6%, 29%, 42% and 40%, or with signs −2.6%, 3.0%, −29%, −42% and −40% (mark 10%); 11 changes are off by 38%, 20%, 38%, 48% and 43% of their mean size (mark 50%); the sign is right in 10, 11, 10, 9 and 10 of 11 (mark 80%). That passes.", "Undoped rutile TiO₂ is much too soft here. Its permittivity in r²SCAN+rVV10 is about 270 along a and 440 along c, against a measured 90 and 167 at room temperature, and 115 and 251 at 4 K (Samara and Peercy). So it probably turns polar too readily with strain or dopants. In PBEsol even the stress-free crystal distorts, by its vibration at (½, ½, ¼), which the real one doesn't.", "A ferroelectric cell's permittivity is that of one frozen domain. So a dopant or strain that makes it more polar can lower it here, and yet raise it at room temperature, by bringing the Curie point nearer. No such permittivity has a check against measurements.", "A finer k-mesh moved a soft mode's force constant by up to 0.1 eV/Å² in rutile, anatase and SrTiO₃, which is about 3% of a permittivity of 100, and 30% of one of 1,000. Equivalent axes can differ by as much. Four cases were repeated whole on finer meshes, which moved their gaps by under 1%.", "In the first 63 repeats in Quantum ESPRESSO, with other potentials, PBEsol's 1/ε differed by a median 3%. Soft crystals differed more: KTaO₃'s permittivity was about 330 here and 2,500 there, and BaO's 109 and 75.", "A doped cell is one arrangement, and not an average over them. So the arrangement, and the cell's shape, can decide the sign of a change, and of a trend with the share.", "The learned potential slightly favours polar forms. Of the first 135 cells that were searched again from another seed, two ended lower, by 1 and 4 meV per formula unit. "], "doubts": ["Some of these results are doubtful; see the notes after them."], "static_permittivity_along_a_b_c": {"r²SCAN+rVV10": [48.8, 53.5, 52.6], "PBEsol": [80.8, 69.8, 186], "LDA": [46.3, 51.9, 53.7]}, "mean_static_permittivity": {"r²SCAN+rVV10": 51.6, "PBEsol": 112, "LDA": 50.6}, "principal_static_permittivities": {"r²SCAN+rVV10": [43.4, 48.8, 62.8], "PBEsol": [39.6, 67.2, 230], "LDA": [44.1, 46.6, 61.1]}, "optical_permittivity_along_a_b_c": {"PBEsol on the r²SCAN+rVV10 structure": [6.22, 6.32, 6.91], "PBEsol": [5.97, 6.02, 6.77], "LDA": [6.34, 6.45, 7.06]}, "along each form's most polarisable axis (b in r²SCAN+rVV10 and the LDA, by r²SCAN+rVV10's values; c in PBEsol)": {"static_permittivity's_numerical_range": {"r²SCAN+rVV10": [51.8, 55.4], "PBEsol": [132, 520], "LDA": [50.4, 53.5]}, "permittivity_between_fields_of_±1_MV_per_cm": {"r²SCAN+rVV10": 54.8, "PBEsol": 130, "LDA": 51.9}, "polarisation_gained_in_each_field_uC_per_cm2": {"r²SCAN+rVV10": [4.46, 5.08], "PBEsol": [9.82, 13.06], "LDA": [4.37, 4.65]}, "energy_stored_in_each_field_J_per_cm3": {"r²SCAN+rVV10": [2.2, 2.62], "PBEsol": [4.28, 5.41], "LDA": [2.17, 2.34]}}, "soft_mode_along_a_b_c_per_cm": {"r²SCAN+rVV10": [94, 178, 104], "PBEsol": [28, 28, 28], "LDA": [207, 103, 160]}, "its_share_of_the_ions'_permittivity": {"r²SCAN+rVV10": [0.08, 0.06, 0.06], "PBEsol": [0.33, 0.23, 0.64], "LDA": [0.07, 0.07, 0.09]}, "the_cell's_lowest_and_highest_optical_vibration_per_cm": {"PBEsol": [28, 834]}, "gap_eV": {"r²SCAN+rVV10": 2.7, "PBEsol": 2.21, "LDA": 2.28, "HSE06": 3.89, "dielectric-dependent hybrid": 3.73}, "dielectric-dependent_hybrid's_share_of_exact_exchange": 0.154, "space_group": {"r²SCAN+rVV10": "P1, with a polar distortion", "PBEsol": "P1, whose arrangement is itself polar", "LDA": "P1, with a polar distortion"}, "a_b_c_A": {"r²SCAN+rVV10": [4.579, 4.62, 3.131], "PBEsol": [4.719, 4.67, 3.093], "LDA": [4.52, 4.582, 3.095]}, "angles_deg": {"r²SCAN+rVV10": [87.6, 88.0, 87.0], "PBEsol": [89.6, 89.7, 85.4], "LDA": [87.7, 88.3, 87.4]}, "volume_per_formula_unit_A3": {"r²SCAN+rVV10": 33.02, "PBEsol": 33.96, "LDA": 31.97}, "mean_polar_shift_of_Ti_along_a_b_c_A": {"r²SCAN+rVV10": [-0.054, -0.08, 0.007], "PBEsol": [-0.027, -0.013, 0.033], "LDA": [-0.051, -0.079, 0.004]}, "polarisation_of_the_ions'_shifts_by_formal_charges_uC_per_cm2": {"r²SCAN+rVV10": 23.5, "PBEsol": 6.8, "LDA": 23.2}, "what_explains_them_in_r²SCAN+rVV10": {"by_element": {"Ti": {"mean_bond_A": 1.919, "shortest_bond_A": 1.756, "coordination": 5.1, "largest_shift_A": 1.07, "mean_PBEsol_born_charge_along_a_b_c_e": [5.44, 5.62, 6.19]}, "La": {"mean_bond_A": 2.409, "shortest_bond_A": 2.282, "coordination": 6.0, "largest_shift_A": 1.01, "mean_PBEsol_born_charge_along_a_b_c_e": [4.35, 4.02, 5.26]}, "O": {"largest_shift_A": 0.82, "mean_PBEsol_born_charge_along_a_b_c_e": [-2.74, -2.8, -3.14]}}, "framework's_bonds": {"ideal": 93, "lost": 3, "new": 5}, "cations_on_the_sites_beside_each_anion_vacancy": ["La Ti Ti"], "valence_edge": {"over_the_mean_potential_at_the_oxygen_cores_eV": 122.57, "elements'_shares": {"O": 0.97}}, "conduction_edge": {"over_the_mean_potential_at_the_oxygen_cores_eV": 125.27, "elements'_shares": {"Ti": 0.94, "O": 0.06}}}, "changes": {"from": "rutile TiO₂, stress-free", "1000 over the mean static permittivity": {"r²SCAN+rVV10": 16.3, "PBEsol": 6.8, "LDA": 15.6, "methods_agree_on_the_sign": "yes"}, "the permittivity between fields of ±1 MV/cm along the most polarisable axis": {"r²SCAN+rVV10": -249.2, "PBEsol": -285.0, "LDA": -220.1, "methods_agree_on_the_sign": "yes"}, "the gap, in eV": {"r²SCAN+rVV10": 0.49, "PBEsol": 0.34, "LDA": 0.44, "HSE06": 0.49, "dielectric-dependent hybrid": 0.73, "methods_agree_on_the_sign": "yes"}}, "r²SCAN+rVV10_structure": {"cell_A": [[4.802, 4.866, 6.441], [4.591, 4.609, -6.076], [-4.563, 4.369, -6.241]], "fractional_positions": {"Ti": "0.0643 0.3871 0.9823; 0.9994 0.9829 0.0290; 0.2776 0.0729 0.9676; 0.1609 0.8547 0.5307; 0.0205 0.5120 0.5055; 0.4066 0.6186 0.5149; 0.2522 0.2806 0.4763; 0.6552 0.3620 0.5088; 0.4850 0.0232 0.4880; 0.9410 0.1319 0.5054; 0.2367 0.7233 0.0083; 0.6107 0.8743 0.9861; 0.8400 0.6457 0.9802; 0.7431 0.2305 0.9981", "La": "0.4677 0.3951 0.0471; 0.7219 0.8169 0.4239", "O": "0.1347 0.0952 0.5101; 0.2364 0.2637 0.7298; 0.4723 0.0428 0.6858; 0.0287 0.4657 0.3101; 0.0747 0.6129 0.9811; 0.2613 0.2550 0.2789; 0.1096 0.1698 0.9924; 0.6407 0.0615 0.0388; 0.0818 0.9940 0.8242; 0.2786 0.7148 0.8217; 0.1741 0.6421 0.5227; 0.3524 0.8509 0.5048; 0.5379 0.4443 0.8110; 0.2300 0.7896 0.1975; 0.3851 0.4136 0.4989; 0.5965 0.5860 0.5089; 0.7753 0.2102 0.8067; 0.4491 0.5265 0.2161; 0.6235 0.1755 0.4637; 0.8481 0.3464 0.5028; 0.7640 0.2495 0.2155; 0.9836 0.0132 0.2101; 0.6881 0.8125 0.6742; 0.0141 0.5174 0.7135; 0.4436 0.0715 0.2109; 0.4393 0.8708 0.0391; 0.8122 0.7019 0.2898; 0.6545 0.6597 0.9907; 0.8542 0.8500 0.9896; 0.8725 0.4222 0.9716; 0.9527 0.9115 0.5368"}}, "notes_on_the_results": {"doubts": ["The rutile cell ends in another form in PBEsol than in r²SCAN+rVV10 and the LDA, so their values are for different structures, in which some distances differ by about 1.1 Å or more, even at one volume.", "The rutile cell is partly rebuilt, since in r²SCAN+rVV10 and the LDA its framework has 5 bonds that the ideal phase lacks.", "The rutile cell is partly rebuilt, since in PBEsol its framework has 2 bonds that the ideal phase lacks.", "In PBEsol a vibration that carries a dipole is so soft that the static permittivity along each form's most polarisable axis (b in r²SCAN+rVV10 and the LDA, by r²SCAN+rVV10's values; c in PBEsol) is uncertain by more than 20%.", "The functionals differ more than twofold on the static permittivity along each form's most polarisable axis (b in r²SCAN+rVV10 and the LDA, by r²SCAN+rVV10's values; c in PBEsol).", "The functionals differ more than twofold on the polarisation of its ions' shifts, so their static permittivities are for different states.", "In r²SCAN+rVV10, PBEsol and the LDA the cell is polar, so its permittivity may be a frozen ferroelectric's, and far from that at room temperature."]}, "run_times": ["a search with the learned potential PET-MAD, 4 runs (47 atoms): 405 to 659 s each on 16 vCPUs (AMD EPYC).", "a search with the learned potential PET-MAD, 4 runs (47 atoms): 459 to 741 s each on 32 vCPUs (AMD EPYC, Intel Xeon).", "PBEsol relaxation in VASP, 28 runs (47 atoms): 144 to 1,340 s each on 32 vCPUs (AMD EPYC, Intel Xeon).", "PBEsol forces on displaced atoms in VASP, 80 runs (47 atoms): 1,269 to 4,094 s each on 32 vCPUs (AMD EPYC, Intel Xeon).", "r²SCAN+rVV10 relaxation in VASP, 16 runs (47 atoms): 474 to 2,663 s each on 32 vCPUs (AMD EPYC, Intel Xeon).", "PBEsol permittivity and Born charges by perturbation theory in VASP, 6 runs (47 atoms): 2,180 to 7,343 s each on 32 vCPUs (AMD EPYC, Intel Xeon).", "r²SCAN+rVV10 forces on displaced atoms in VASP, 52 runs (47 atoms): 916 to 3,153 s each on 32 vCPUs (AMD EPYC, Intel Xeon).", "LDA relaxation in VASP, 14 runs (47 atoms): 233 to 1,353 s each on 32 vCPUs (AMD EPYC, Intel Xeon).", "LDA forces on displaced atoms in VASP, 21 runs (47 atoms): 143 to 3,854 s each on 32 vCPUs (AMD EPYC, Intel Xeon).", "r²SCAN+rVV10 relaxation under constant forces in VASP, 7 runs (47 atoms): 1,551 to 3,124 s each on 32 vCPUs (AMD EPYC, Intel Xeon).", "PBEsol relaxation under constant forces in VASP, 5 runs (47 atoms): 464 to 1,267 s each on 32 vCPUs (AMD EPYC, Intel Xeon).", "LDA permittivity and Born charges by perturbation theory in VASP, 2 runs (47 atoms): 3,116 to 6,698 s each on 32 vCPUs (AMD EPYC, Intel Xeon).", "LDA relaxation under constant forces in VASP, 4 runs (47 atoms): 383 to 1,219 s each on 32 vCPUs (AMD EPYC, Intel Xeon).", "r²SCAN+rVV10 levels on a fine mesh in VASP (47 atoms): 1,418 s on 32 vCPUs (AMD EPYC).", "PBEsol levels on a fine mesh in VASP, 6 runs (47 atoms): 716 to 1,717 s each on 32 vCPUs (AMD EPYC, Intel Xeon).", "LDA levels on a fine mesh in VASP (47 atoms): 515 s on 32 vCPUs (Intel Xeon).", "HSE06 single point in VASP, 5 runs (47 atoms): 1,161 to 1,556 s each on 32 vCPUs (AMD EPYC, Intel Xeon).", "dielectric-dependent hybrid single point in VASP (47 atoms): 1,760 s on 32 vCPUs (Intel Xeon)."]}